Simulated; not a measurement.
{"formula": "Na6(PF6)F6", "space_group": "P-1", "property": "relaxed structure and formation energy", "method": {"name": "r²SCAN", "program": "dft", "known_error": "On oxides and halides in our tests, it missed measured formation enthalpies by 0.07 eV per atom and volumes by 1% on average. Its competing phases and elements may have used any of our builds. Put on one zero, their energies agreed within 0.13 meV per atom in nine of ten, but about one magnetic run in fifty ended in another state."}, "notes": ["A learned potential took the relaxation's first steps, and DFT finished it. No distortion of lower symmetry was looked for, except any that an order of spins or orbitals brings, so the crystal may be unstable against one.", "The hull is built from a list of measured and predicted phases of these elements, in the same method. Most of those were relaxed by a learned potential and then loosely by DFT, which in a few left the potential's cell as it was.", "A label such as Na1 counts that element's sites, in the structure's order.", "The formation energy is relative to bcc Na, black P (measured enthalpies usually start from red P or else from white P, which lies higher) and F₂ molecules.", "Our list of phases has no other structure of this formula, so none was compared.", "Its gap is called direct or indirect in the zone of the magnetic cell, which is twice as large as the crystal's primitive cell and folds its bands.", "Where the moments lie on non-metals, the gap in r²SCAN can be far narrower than a hybrid functional's.", "r²SCAN can choose the wrong magnetic order, or give one to a crystal that really has none."], "caution": "Some of these results are doubtful; see the notes after them.", "values": {"formation_energy_eV_per_atom": -2.741, "energy_above_hull_meV_per_atom": 62, "cohesive_energy_eV_per_atom": 3.81, "band_gap_eV": 0.82, "gap_is_direct": true, "least_direct_gap_eV": 0.82, "density_g_per_cm3": 2.55, "volume_Å3_per_atom": 13.61, "magnetic_order": "antiferromagnetic", "kind_of_order_is_decided_in_this_method": false, "net_moment_μB_per_formula_unit": 0.0, "dimensions_of_bonding": 3, "is_polar": false, "nearest_neighbours_Å": {"P–F": 1.61, "F–F": 2.09, "Na–F": 2.15}, "neighbours": {"Na1": "6 F at 2.16 to 2.57 Å [1 more F at 3.12 Å]", "Na2": "5 F at 2.16 to 2.51 Å", "Na3": "7 F at 2.15 to 2.77 Å", "P": "6 F (2 at 1.61 and 4 at 1.62 Å)", "F1, F2 and F4": "1 P at 1.61 to 1.62 Å and 2 Na at 2.51 to 2.77 Å", "F3": "1 F at 2.09 Å and 4 Na (1 at 2.26, 2 at 2.31 and 1 at 2.40 Å)", "F5 and F6": "4 Na at 2.15 to 2.20 Å"}, "shortest_distances_of_other_pairs_Å": {"Na–Na": 3.05}, "lowest_mixture_of_other_formulas": [{"formula": "NaF", "space_group": "Fm-3m", "share_of_atoms": 0.526, "formation_energy_eV_per_atom": -2.951, "structure_is_from": "the Materials Project"}, {"formula": "NaPF6", "space_group": "R-3", "share_of_atoms": 0.421, "formation_energy_eV_per_atom": -2.96, "structure_is_by_analogy": true}, {"formula": "F2", "space_group": "C2/c", "share_of_atoms": 0.053, "formation_energy_eV_per_atom": -0.048, "structure_is_from": "the Materials Project"}], "energy_above_that_mixture_meV_per_atom": 62}, "structure": {"cell": {"a": 6.263, "b": 6.381, "c": 6.851, "alpha": 98.48, "beta": 106.56, "gamma": 92.28}, "sites": [["Na", "2i", 0.1961, 0.5977, 0.3345], ["Na", "2i", 0.3398, 0.1426, 0.5754], ["Na", "2i", 0.3976, 0.6797, 0.8593], ["P", "1a", 0, 0, 0], ["F", "2i", 0.018, 0.2527, 0.0871], ["F", "2i", 0.0918, 0.9527, 0.2345], ["F", "2i", 0.1324, 0.4328, 0.5934], ["F", "2i", 0.2523, 0.0224, 0.9854], ["F", "2i", 0.4159, 0.8176, 0.5951], ["F", "2i", 0.4463, 0.6214, 0.1751]], "relaxed_in": "r²SCAN", "before_relaxation": {"source": "a calculated one from the Alexandria database", "space_group": "R-3", "cell": {"a": 10.073, "c": 9.491}, "sites": [["Na", "18f", 0.0249, 0.2332, 0.6361], ["P", "3a", 0, 0, 0], ["F", "18f", 0.0208, 0.2295, 0.3966], ["F", "18f", 0.0309, 0.1461, 0.9005]]}}, "notes_on_the_results": {"notes": ["The crystal's relaxation began in space group R-3 with 19 atoms in the primitive cell, and didn't keep that symmetry.", "Through its 6 F, Na1 shares edges with 5 Na, and corners with 4 Na (Na–F–Na 101 to 128°) and 2 P. Through its 5 F, Na2 shares edges with 4 Na, and corners with 5 Na (Na–F–Na 101 to 138°) and 1 P. Through its 7 F, Na3 shares edges with 5 Na and 1 P, and corners with 5 Na and 1 P. Through its 6 F, P shares edges with 2 Na, and corners with 8 Na.", "The magnetic order is undecided, since the lowest states are too close to rank with confidence.", "Against the structure on which the magnetic orders were first compared, the lowest one's relaxation strains the crystal by up to 10.9% and shifts atoms by up to 0.37 Å.", "Relaxed from the crystal's structure, a start with parallel spins ends as low or lower, so the magnetic order is in doubt."]}, "run_times": {"relaxation_and_ground_state": ["The learned potential PET-MAD, first guess at the structure, which DFT may not use (19 atoms): 9 s on 4 vCPUs (Intel Xeon).", "r²SCAN single point, 2 runs (19 atoms): 11 s (5×5×5 k-mesh, light settings) and 17 s (54 k-points, spin-polarised) on 4 vCPUs (Intel Xeon).", "r²SCAN single point, 19 runs (spin-polarised): from 11 s (19 atoms, 5×5×5 k-mesh, light settings) to 1.8 min (38 atoms, 216 k-points) on 16 vCPUs (Intel Xeon), summing to 11 min.", "r²SCAN relaxation, 5 runs (spin-polarised): from 31 s (19 atoms, 160 k-points, 6 steps) to 3.5 min (38 atoms, 80 k-points, 16 steps) on 16 vCPUs (Intel Xeon), summing to 6.0 min.", "r²SCAN single point with band energies, 2 runs (38 atoms, 216 k-points, spin-polarised): 2.7 min (bands at 155 k-points) and 3.2 min (bands at 44 k-points) on 16 vCPUs (Intel Xeon).", "Together these used 6.1 vCPU-hours."]}}